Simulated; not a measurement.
{"formula": "Rb4Ce3PuTe8", "space_group": "R-3m", "property": "relaxed structure and formation energy", "method": {"name": "r²SCAN+rVV10", "program": "dft", "known_error": "On compounds of Pa to Cm in our tests, with or without rVV10, it missed over 50 measured formation enthalpies by 0.07 to 0.08 eV per atom and 147 volumes by 2.2% on average."}, "notes": ["A learned potential took the relaxation's first steps, and DFT finished it. No distortion of lower symmetry was looked for, except any that an order of spins or orbitals brings, so the crystal may be unstable against one.", "The hull is built from a list of measured and predicted phases of these elements, in the same method. Most of those were relaxed by a learned potential and then loosely by DFT, which in a few left the potential's cell as it was.", "In our tests the cohesive energies of Th to Cm missed by up to 1 eV per atom.", "The density takes Pu's mass number as 244.", "A label such as Rb1 counts that element's sites, in the structure's order.", "The formation energy is relative to bcc Rb, fcc Ce, distorted δ-Pu (not its usual form, antiferromagnetic in r²SCAN+rVV10, unlike the real metal) and trigonal Te.", "Our list of phases has no other structure of this formula, so none was compared.", "r²SCAN leaves the 4f electron of trivalent Ce at the Fermi level, which can make an insulator a metal. A partly filled 4f shell has several states in r²SCAN, and a calculation can end in one that is up to 0.1 eV per atom above the lowest.", "A partly filled 5f shell has several states in r²SCAN, and a calculation can end in one that is up to 0.1 eV per atom above the lowest, with another gap and another ranking of the magnetic orders.", "The moments on plutonium are the spins alone, without the orbital moment, which opposes the spin and is usually as large or larger. The real moments on plutonium, and their order, may be quite different, or they may vanish. With five 5f electrons plutonium's real moment is about 1 μB at most, and with six it is zero, so a larger spin here doesn't mean a larger real moment.", "Plutonium has no stable isotope, so this crystal is radioactive.", "Beside the open 4f shell of trivalent Ce, Eu or Yb, the gap in r²SCAN+rVV10 usually opens at the 4f levels, and was 4 to 8 times too narrow in our tests on five oxides.", "r²SCAN+rVV10 can choose the wrong magnetic order, or give one to a crystal that really has none.", "The moment on Ce is the spin alone, without the orbital moment, which opposes the spin and is usually larger."], "structure": {"cell": {"a": 9.317, "c": 25.19}, "sites": [["Rb", "3a", 0, 0, 0], ["Rb", "9e", 0.5, 0, 0], ["Ce", "9d", 0.5, 0, 0.5], ["Pu", "3b", 0, 0, 0.5], ["Te", "6c", 0, 0, 0.2363], ["Te", "18h", 0.1684, 0.8316, 0.0979]], "relaxed_in": "r²SCAN+rVV10", "before_relaxation": {"source": "a calculated one from the Alexandria database", "space_group": "R-3m", "cell": {"a": 9.361, "c": 25.527}, "sites": [["Rb", "3a", 0, 0, 0], ["Rb", "9e", 0.5, 0, 0], ["Ce", "9d", 0.5, 0, 0.5], ["Pu", "3b", 0, 0, 0.5], ["Te", "6c", 0, 0, 0.2347], ["Te", "18h", 0.1663, 0.8337, 0.0993]]}}, "values": {"formation_energy_eV_per_atom": -1.612, "energy_above_hull_meV_per_atom": 0, "cohesive_energy_eV_per_atom": 4.12, "band_gap_eV": 0.42, "density_g_per_cm3": 5.33, "volume_Å3_per_atom": 39.45, "magnetic_order": "ferrimagnetic", "kind_of_order_is_decided_in_this_method": true, "net_moment_μB_per_formula_unit": 4.0, "dimensions_of_bonding": 3, "is_polar": false, "nearest_neighbours_Å": {"Pu–Te": 3.18, "Ce–Te": 3.21, "Rb–Te": 3.64}, "neighbours": {"Rb1": "6 Te at 3.67 Å [RbTe₆ octahedron, angles 80 to 100°]", "Rb2": "6 Te at 3.64 Å [RbTe₆ octahedron, angles 79 to 101°]", "Ce": "6 Te at 3.21 Å [CeTe₆ octahedron, angles 86 to 94°]", "Pu": "6 Te at 3.18 Å [PuTe₆ octahedron, angles 87 to 93°]", "Te1": "3 Ce at 3.21 Å and 3 Rb at 3.64 Å", "Te2": "1 Pu at 3.18 Å, 2 Ce at 3.21 Å and 3 Rb (2 at 3.64 and 1 at 3.67 Å)"}, "lowest_mixture_of_other_formulas": [{"formula": "RbCeTe2", "space_group": "R-3m", "share_of_atoms": 0.75, "formation_energy_eV_per_atom": -1.664, "structure_is_from": "the Materials Project"}, {"formula": "RbPuTe2", "space_group": "R-3m", "share_of_atoms": 0.25, "formation_energy_eV_per_atom": -1.453, "structure_is_by_analogy": true}], "energy_above_that_mixture_meV_per_atom": 0}, "notes_on_the_results": {"notes": ["Through its 6 Te, Ce shares edges with 4 Ce and 2 Pu. Through its 6 Te, Pu shares edges with 6 Ce. That count leaves out Rb.", "Whether the band gap is direct is left open, since the calculated cell is nearly 4 copies of a smaller one, whose bands it folds together. Spin–orbit coupling, which is left out, splits the 5f bands of plutonium, and may change the band gap markedly.", "Its bands and formation energy have no values with spin–orbit coupling, since the further runs for that didn't find the crystal's magnetic state again. In r²SCAN+rVV10 their gaps are 0.49 eV with it and 0.45 eV without it, on their own k-mesh."]}, "run_times": {"relaxation_and_ground_state": ["The learned potential PET-OMat, first guess at the structure, which DFT may not use (16 atoms): 7 s on 4 vCPUs (Intel Xeon).", "r²SCAN+rVV10 single point (16 atoms, 16 k-points, spin-polarised): 4.8 min on 4 vCPUs (Intel Xeon).", "r²SCAN+rVV10 single point, 8 runs (spin-polarised): from 38 s (16 atoms, 50 k-points, light settings) to 22 min (16 atoms, 4×4×4 k-mesh) on 16 vCPUs, summing to 55 min.", "r²SCAN+rVV10 relaxation, 3 runs (16 atoms, spin-polarised): from 3.0 min (4×4×4 k-mesh, 2 steps) to 11 min (4×4×4 k-mesh, 4 steps) on 16 vCPUs (Intel Xeon), summing to 22 min.", "r²SCAN+rVV10 relaxation (16 atoms, 4×4×4 k-mesh, spin-polarised, 4 steps): 25 min on 32 vCPUs (Intel Xeon).", "r²SCAN+rVV10 single point with band energies, 4 runs (16 atoms, spin-polarised): from 4.2 min (3×3×3 k-mesh, bands at 16 k-points) to 28 min (4×4×4 k-mesh, bands at 85 k-points) on 16 vCPUs, summing to 62 min.", "r²SCAN+rVV10 single point with band energies, with its SCF unconverged, 2 runs (16 atoms, spin-polarised): 1.9 min (3×3×3 k-mesh, bands at 16 k-points) and 7.5 min (4×4×4 k-mesh, bands at 85 k-points) on 16 vCPUs.", "r²SCAN+rVV10 single point with band energies, stopped by an error (16 atoms, 4×4×4 k-mesh, bands at 27 k-points, spin-polarised): 2.9 min on 16 vCPUs (AMD EPYC).", "r²SCAN+rVV10+SOC single point with band energies, 2 runs (16 atoms, 3×3×3 k-mesh): 11 min (bands at 16 k-points) and 29 min (with a search for the band edges over many further k-points) on 16 vCPUs (AMD EPYC).", "Together these used 64 vCPU-hours."]}}